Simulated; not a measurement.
{"formula": "Li6Ho(BO3)3", "space_group": "P2_1/c", "property": "point defect", "of": {"defect": "interstitial H"}, "method": {"name": "HSE06 supercell at one k-point, with the atoms held where r²SCAN left them after a search in PBEsol, and corrected for its size", "program": "VASP 6.6.1, with our DFT code for the band gap and the permittivities, and pydefect 0.10.1 for the correction", "known_error": "Hydrogen's levels were 0.09 eV from measured ones on average in eight semiconductors, though in wide gaps it came out deep where a shallow state is also seen."}, "notes": ["Charges from +1 to −1 were calculated, in a supercell of 228 atoms whose images lie 10.9 Å apart. There, at one mean-value k-point, away from Γ, VASP relaxed eleven defect structures with PBEsol, and then, with r²SCAN, the best at each charge that the defect held. A relaxation stops, often at its first step in the second functional, once it is predicted to gain under 4 meV more in the first or 8 meV in the second, and that gain is counted. One that runs out of steps may have up to 50 meV left. The size correction (after Kumagai and Oba) uses a static permittivity of 6.9 to 9.0 by axis.", "Only its likeliest places were calculated, so a lower one may have been missed. Only the nearest neighbours are listed, so longer bonds may be left out.", "The remaining notes are on the crystal's structure and ground state.", "Ho is calculated as trivalent, with its 4f electrons held in the core, so their moment and levels are left out. Its PAW file is pslibrary's, regenerated with an added f projector that was set by agreement with VASP.", "The gap in r²SCAN is usually too narrow, but the 4f levels that are left out, above all Pr's and Tb's, can really lie inside a wide gap, and make the real one narrower still."], "caution": "Some of these results are doubtful; see the notes after them.", "values": {"host_band_gap_eV": 6.59, "stable_charges": [1, -1], "transition_levels": [{"charges": "+1/-1", "above_valence_band_eV": 3.69, "below_conduction_band_eV": 2.9}]}, "structure": {"cell": {"a": 7.144, "b": 16.285, "c": 6.611, "beta": 105.28}, "sites": [["Li", "4e", 0.0459, 0.03, 0.1705], ["Li", "4e", 0.0609, 0.7049, 0.0457], ["Li", "4e", 0.1936, 0.5347, 0.0557], ["Li", "4e", 0.2154, 0.2058, 0.8657], ["Li", "4e", 0.3643, 0.0531, 0.9166], ["Li", "4e", 0.4291, 0.0037, 0.3236], ["Ho", "4e", 0.4194, 0.6903, 0.8475], ["B", "4e", 0.0599, 0.6155, 0.6892], ["B", "4e", 0.2147, 0.1213, 0.5001], ["B", "4e", 0.4145, 0.6354, 0.3381], ["O", "4e", 0.0363, 0.0884, 0.4141], ["O", "4e", 0.0782, 0.6987, 0.7292], ["O", "4e", 0.1076, 0.0788, 0.9241], ["O", "4e", 0.2237, 0.5685, 0.7711], ["O", "4e", 0.2409, 0.2032, 0.5581], ["O", "4e", 0.3526, 0.6854, 0.1648], ["O", "4e", 0.3818, 0.0744, 0.5401], ["O", "4e", 0.4104, 0.5525, 0.3238], ["O", "4e", 0.491, 0.674, 0.5289]], "relaxed_in": "r²SCAN", "starting_structure": "a measured one from the Crystallography Open Database"}, "ground_state": {"method": "r²SCAN", "program": "our DFT code", "energy_above_hull_meV_per_atom": 2, "magnetic_order_without_4f_moments": "none"}, "notes_on_the_results": {"notes": ["VASP then ran HSE06 on three of the defect's structures and on the perfect cell, with the atoms held. Those are the states that were stable in r²SCAN or might become so, and the hybrid hasn't tested any other charge. The valence-band top is the perfect cell's highest level, moved by r²SCAN's step from its k-point to the true top, and the gap of 6.6 eV is HSE06's by our DFT code. The 4f electrons of Ho are held in the core, so any band edge, level or trapping that they would bring is left out.", "As the Fermi level rises through the gap, the defect's charge goes from +1 to −1. (+1/−1) lies 3.69 eV above the valence-band top and 2.90 eV below the conduction-band bottom. It takes more than one electron at once (negative U), and there the charge 0 lies 1.34 eV higher.", "Counting from the valence-band top, the study from r²SCAN's energies, in the same gap, has (+1/−1) at 3.59 eV.", "At a charge of +1, it has 1 O at 1.01 Å, and one Li atom has moved 0.8 Å away from it. At a charge of −1, it has 1 B at 1.29 Å.", "HSE06 often makes so wide a gap too narrow, by a few tenths of an eV or, in the widest, by over 2 eV, so levels may lie further from one edge or both than is given, and one just inside the true gap may be missed."]}, "run_times": {"this_property": ["Our DFT code, r²SCAN single point (76 atoms, 16 k-points): 13 s on 16 vCPUs (AMD EPYC).", "Our DFT code, HSE06 single point (76 atoms, 10 k-points): 3.0 min on 32 vCPUs (AMD EPYC).", "Our DFT code, r²SCAN single point with band energies (76 atoms, 24 k-points, bands at 4 k-points): 19 s on 16 vCPUs (AMD EPYC).", "Our DFT code, r²SCAN DFPT Γ-point phonons, permittivity and Born charges with their ground state (76 atoms, 16 k-points): 1.8 h on 16 vCPUs (AMD EPYC).", "pydefect, finite-size charge corrections, 13 runs: 3 to 5 s each on 4 vCPUs (AMD EPYC), summing to 46 s.", "Its runs, timed or not, include those on the perfect crystal, and the semilocal search for the defect's structures."]}}